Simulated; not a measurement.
{"formula": "Rb2Pb4O7", "space_group": "P-1", "property": "surface energy and band edges", "of": {"face": "(0 0 1)", "termination": "2 O, with Pb2O at 0.27 Å beneath it as cut"}, "method": {"name": "r²SCAN on a slab, with HSE06 for the band edges that are marked so", "program": "dft", "known_error": "In our tests on ten faces, ionisation energies were on average 0.4 eV off in HSE06 and 0.8 in r²SCAN, and up to 1.1 and 1.7 too low (MgO), and seven faces' affinities 0.3 and 0.4 eV off on average, and up to 0.9 and 1.2; the surface energy is untested."}, "notes": ["The band edges are the crystal's own, and leave out the face's states in the gap.", "The cut breaks 8.1 Pb–O (2.22 to 2.24 Å) and 8.1 Rb–O (3.14 to 3.27 Å) bonds per nm², for the two new faces together.", "The slab is bare and stoichiometric. A learned potential (PET-OMat) chose its cut and starting positions, from which r²SCAN relaxed it, with its middle held. A reconstruction may have been missed.", "The remaining notes are on the crystal's structure and ground state.", "The gap in r²SCAN is typically 20 to 30% too narrow, by our tests."], "values": {"surface_energy_J_per_m2": 0.56, "ionisation_energy_eV": 5.31, "electron_affinity_eV": 3.95, "ionisation_energy_hse06_eV": 5.67, "electron_affinity_hse06_eV": 3.74, "gap_at_face_eV": 1.01, "empty_surface_states_below_conduction_bottom_eV": 0.35, "tensile_surface_stress_averaged_over_directions_N_per_m": 1.4, "outer_atoms_move_out_from_slab_middle_A": {"O": 0.04}}, "structure": {"cell": {"a": 6.685, "b": 7.393, "c": 10.446, "alpha": 101.59, "beta": 99.19, "gamma": 90.01}, "sites": [["Rb", "2i", 0.0764, 0.3309, 0.3148], ["Rb", "2i", 0.4185, 0.6685, 0.685], ["Pb", "2i", 0.0924, 0.8512, 0.3755], ["Pb", "2i", 0.2423, 0.1079, 0.9678], ["Pb", "2i", 0.2659, 0.6622, 0.0635], ["Pb", "2i", 0.4043, 0.1494, 0.6237], ["O", "2i", 0.0463, 0.8464, 0.1668], ["O", "2i", 0.1497, 0.9376, 0.5965], ["O", "2i", 0.1542, 0.3365, 0.6197], ["O", "2i", 0.2277, 0.8115, 0.9043], ["O", "2i", 0.3412, 0.6614, 0.3666], ["O", "2i", 0.3517, 0.0626, 0.4043], ["O", "2i", 0.4621, 0.1556, 0.8328]], "relaxed_in": "r²SCAN", "starting_structure": "a calculated one from the Materials Project", "slab": {"atoms": 78, "thickness_A": 30.3, "surface_cell": {"a": 6.68, "b": 7.39, "gamma": 90.0}}}, "ground_state": {"method": "r²SCAN", "program": "dft", "energy_above_hull_meV_per_atom": 0, "magnetic_order": "none"}, "notes_on_the_results": {"notes": ["The values leave out spin–orbit coupling, which takes the crystal's gap from 1.36 to 1.38 eV, and can move both band edges.", "Another cut of this face gives 0.54 J/m²."]}, "run_times": {"this_property": ["The learned potential PET-OMat, first guess at the structure, which DFT may not use (26 atoms): 9 s on 4 vCPUs (AMD EPYC).", "The learned potential PET-OMat, screening and relaxations of candidate slabs, 4 runs: from 2.8 min (at most 128 atoms, 1 face) to 10 min (at most 200 atoms, 2 faces) on 16 vCPUs, summing to 29 min.", "r²SCAN relaxation in a fixed cell, 10 runs (cell with vacuum): from 26 s (52 atoms, 6 k-points, 7 steps) to 88 s (78 atoms, 6 k-points, 8 steps) on 16 vCPUs, summing to 9.1 min.", "r²SCAN single point, 18 runs: from 7 s (26 atoms, 3×3×3 k-mesh) to 76 s (78 atoms, 6 k-points, cell with vacuum) on 16 vCPUs, summing to 7.8 min.", "r²SCAN single point with band energies, 6 runs: from 8 s (26 atoms, 36 k-points, bands at 1 k-point) to 2.7 min (78 atoms, 20 k-points, bands at 20 k-points, cell with vacuum) on 16 vCPUs, summing to 6.7 min.", "r²SCAN single point with band energies (26 atoms, 18 k-points, bands at 1 k-point): 24 s on 4 vCPUs (Intel Xeon).", "HSE06 single point with band energies (26 atoms, 36 k-points, bands at 1 k-point): 57 s on 32 vCPUs (Intel Xeon).", "HSE06 single point, 4 runs (52 atoms, cell with vacuum): from 45 s (4 k-points) to 4.3 min (9 k-points) on 16 vCPUs, summing to 8.7 min.", "Together these used 17 vCPU-hours.", "These runs were for 5 cuts of its faces together."]}}